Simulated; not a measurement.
{"formula": "Hf3GeN2", "space_group": "P6_3/mmc", "property": "band gap", "method": {"name": "HSE06, without phonons or spin–orbit coupling", "program": "dft", "known_error": "In our tests HSE06 closed several narrow gaps, of up to 0.3 eV, and an optical one of 0.75 eV. A zero can also be false where the real crystal has a lower symmetry."}, "notes": ["The calculation keeps the crystal's symmetry, so it could miss a gap that needs orbitals or charges to order, or atoms to pair."], "structure": {"cell": {"a": 3.182, "c": 19.034}, "sites": [["Hf", "2a", 0, 0, 0], ["Hf", "4f", "1/3", "2/3", 0.138], ["Ge", "2b", 0, 0, 0.25], ["N", "4f", "1/3", "2/3", 0.5673]], "relaxed_in": "r²SCAN", "starting_structure": "a calculated one from the Open Quantum Materials Database"}, "values": {"band_gap_eV": 0.0}, "ground_state": {"method": "r²SCAN", "program": "dft", "energy_above_hull_meV_per_atom": 97, "band_gap_eV": 0.0, "band_gap_with_spin_orbit_eV": 0.0, "magnetic_order": "none"}, "run_times": {"this_property": ["HSE06 single point with band energies (12 atoms, 162 k-points, bands at 7 k-points): 4.4 min on 16 vCPUs (AMD EPYC)."]}}